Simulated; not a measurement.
{"material": "ZnS₀.₃₁₂₅Se₀.₆₈₇₅/AlAs₀.₆₈₇₅P₀.₀₆₂₅Sb₀.₂₅ on GaAs(110)", "family": "junctions between semiconductors of different families", "design": {"substrate": "GaAs", "face": "110", "first": "ZnS0.3125Se0.6875", "second": "AlAs0.6875P0.0625Sb0.25"}, "junction": "ZnS₀.₃₁₂₅Se₀.₆₈₇₅/AlAs₀.₆₈₇₅P₀.₀₆₂₅Sb₀.₂₅ on GaAs(110)", "substrate": "GaAs", "face": "110", "method": "VASP. Each layer is strained to the substrate's lattice and relaxed in r²SCAN+rVV10. Its band edges are HSE06's, plus the shift that spin–orbit coupling gives the valence edge in r²SCAN. A superlattice of the two, relaxed in r²SCAN, lines them up. An alloy's conduction edge is the centre of its lowest unfolded valley. Its valence edge comes from the centre of its cell's three top levels, split again by the standard three-band formula, with its parents' calculated splitting under this strain and the cell's own strength of spin–orbit coupling.", "check_against_measurements": {"summary": "Against 14 measured junctions between families, the barrier for holes missed by 0.38 eV on average and by up to 0.75. Ten have germanium or its tin alloy as one side, six of them from one laboratory, and all ten steps came out too large in size. Only two join a III–V to a II–VI, and both came out about 0.2 eV too small. The other two, with silicon and copper chloride, came out 0.6 eV too small, and silicon-rich layers were left out of these rules after that was seen. Ten were measured on (001), where the offset depends on the interface's make-up, and all were calculated on (110). Barriers for electrons missed by 0.34 on average, their changes were no better than predicting none, and the gaps weren't scored.", "properties": {"barrier for holes": {"bar": "missed, with values 0.38 eV off on average against a bar of 0.34, though its error in a change is 0.17 where predicting no change has 0.49", "least_change_taken_as_resolved": "0.65 eV"}}, "failed": {"barrier for electrons": "an error in a change of 0.34 eV, against a bar of 0.17 and 0.33 for predicting no change"}}, "limits": "The atoms are at rest and the interfaces abrupt. Each layer is taken as coherent and uniform, whether or not it could be grown so. This method's gaps are mostly too small, by up to about 0.3 eV in cubic III–V compounds, 0.5 in cubic II–VI ones and 0.9 in ZnO, so it can close a narrow gap that is really open. Real interfaces between families mix and dope each other, which is left out. Against the centre of the top levels in cells of 256 atoms, in r²SCAN without spin–orbit coupling, an alloy's valence edge was mostly within 0.04 eV, but up to 0.12 too low in alloys of very unlike anions, whose highest, partly localised level lay up to 0.18 above it. The small cell also mixes the valleys, so the conduction edge can lie 0.3 eV above the cell's lowest level, and is then uncertain by about 0.1.", "definition": "A barrier is the step in energy that a carrier meets in passing from the first layer into the second, as the mean of the superlattice's two interfaces. For electrons it is the second layer's conduction edge less the first's, and for holes the first layer's valence edge less the second's.", "barriers_eV": {"HSE06": {"electrons": 0.075, "holes": -1.133}, "HSE06 with spin–orbit coupling": {"electrons": 0.075, "holes": -1.167}}, "alignment_as_calculated": "of type II, with electrons in the first layer and holes in the second, whose edges lie 1.21 eV apart, though its smaller barrier is near enough to zero for the method's error to change the type", "first_layer": {"material": "ZnS0.3125Se0.6875", "cell": "one special quasirandom structure of 32 atoms", "unstrained_a_by_Vegards_law_A": 5.561, "mean_strain_in_plane_percent": 1.62, "strain_along_growth_axis_percent": -1.17, "mean_tensile_stress_in_plane_GPa": 2.2, "mean_bond_lengths_A": {"Zn–S": 2.364, "Zn–Se": 2.454}, "band_gap_eV": {"HSE06": 2.444, "HSE06 with spin–orbit coupling": 2.379}, "HSE06_valleys_above_conduction_edge_eV": {"Γ": [0.0], "L": [1.17, 1.17, 1.37, 1.38], "X": [1.38, 1.38, 1.38], "Δ": [1.51, 1.51, 1.5]}, "splitting_of_top_two_valence_bands_from_its_parents_under_this_strain_eV": 0.122, "small_cells_own_highest_level_above_the_valence_edge_eV": 0.013, "structure_before_relaxing": {"cell_A": [[7.992, 0.0, 0.0], [0.0, 11.302, 0.0], [0.0, 0.0, 7.789]], "symbols": ["Zn", "S", "Zn", "S", "Zn", "Se", "Zn", "Se", "Zn", "Se", "Zn", "Se", "Zn", "Se", "Zn", "Se", "Zn", "Se", "Zn", "S", "Zn", "Se", "Zn", "S", "Zn", "S", "Zn", "Se", "Zn", "Se", "Zn", "Se"], "positions_A": [[0.0, 0.0, 0.974], [0.0, 1.413, 2.921], [1.998, 2.826, 2.921], [1.998, 4.238, 0.974], [0.0, 0.0, 4.868], [0.0, 1.413, 6.815], [1.998, 2.826, 6.815], [1.998, 4.238, 4.868], [0.0, 5.651, 0.974], [0.0, 7.064, 2.921], [1.998, 8.476, 2.921], [1.998, 9.889, 0.974], [0.0, 5.651, 4.868], [0.0, 7.064, 6.815], [1.998, 8.476, 6.815], [1.998, 9.889, 4.868], [3.996, 0.0, 0.974], [3.996, 1.413, 2.921], [5.994, 2.826, 2.921], [5.994, 4.238, 0.974], [3.996, 0.0, 4.868], [3.996, 1.413, 6.815], [5.994, 2.826, 6.815], [5.994, 4.238, 4.868], [3.996, 5.651, 0.974], [3.996, 7.064, 2.921], [5.994, 8.476, 2.921], [5.994, 9.889, 0.974], [3.996, 5.651, 4.868], [3.996, 7.064, 6.815], [5.994, 8.476, 6.815], [5.994, 9.889, 4.868]]}, "structure_after_relaxing": {"cell_A": [[7.992, 0.0, 0.0], [0.0, 11.302, 0.0], [0.0, 0.0, 7.772]], "symbols": ["Zn", "S", "Zn", "S", "Zn", "Se", "Zn", "Se", "Zn", "Se", "Zn", "Se", "Zn", "Se", "Zn", "Se", "Zn", "Se", "Zn", "S", "Zn", "Se", "Zn", "S", "Zn", "S", "Zn", "Se", "Zn", "Se", "Zn", "Se"], "positions_A": [[-0.009, 0.052, 1.042], [-0.014, 1.482, 2.905], [1.932, 2.82, 2.856], [2.0, 4.255, 0.996], [-0.002, 0.061, 4.784], [-0.011, 1.475, 6.807], [2.004, 2.883, 6.868], [2.001, 4.253, 4.841], [-0.003, 5.529, 0.98], [-0.006, 7.032, 2.903], [2.069, 8.376, 2.913], [1.994, 9.901, 0.993], [-0.065, 5.579, 4.853], [-0.008, 7.022, 6.814], [1.992, 8.446, 6.799], [1.993, 9.901, 4.834], [4.006, 0.002, 0.977], [4.004, 1.486, 2.906], [6.051, 2.872, 2.908], [5.992, 4.251, 0.991], [3.994, 0.017, 4.853], [4.008, 1.479, 6.81], [5.988, 2.935, 6.805], [5.991, 4.244, 4.837], [4.0, 5.571, 1.035], [4.008, 7.015, 2.901], [5.929, 8.388, 2.906], [6.0, 9.902, 0.993], [4.061, 5.621, 4.789], [4.005, 7.021, 6.81], [6.0, 8.458, 6.807], [5.996, 9.901, 4.835]]}}, "second_layer": {"material": "AlAs0.6875P0.0625Sb0.25", "cell": "one special quasirandom structure of 32 atoms", "unstrained_a_by_Vegards_law_A": 5.778, "mean_strain_in_plane_percent": -2.2, "strain_along_growth_axis_percent": 1.46, "mean_tensile_stress_in_plane_GPa": -3.3, "mean_bond_lengths_A": {"Al–As": 2.446, "Al–P": 2.399, "Al–Sb": 2.595}, "band_gap_eV": {"HSE06": 1.386, "HSE06 with spin–orbit coupling": 1.287}, "HSE06_valleys_above_conduction_edge_eV": {"X": [0.24, 0.19, 0.0], "Δ": [0.36, 0.34, 0.14], "L": [1.17, 1.15, 0.79, 0.8], "Γ": [1.06]}, "splitting_of_top_two_valence_bands_from_its_parents_under_this_strain_eV": 0.156, "small_cells_own_highest_level_above_the_valence_edge_eV": 0.117, "structure_before_relaxing": {"cell_A": [[7.992, 0.0, 0.0], [0.0, 11.302, 0.0], [0.0, 0.0, 8.281]], "symbols": ["Al", "As", "Al", "As", "Al", "As", "Al", "Sb", "Al", "As", "Al", "As", "Al", "As", "Al", "Sb", "Al", "As", "Al", "As", "Al", "As", "Al", "P", "Al", "Sb", "Al", "As", "Al", "As", "Al", "Sb"], "positions_A": [[0.0, 0.0, 1.035], [0.0, 1.413, 3.105], [1.998, 2.826, 3.105], [1.998, 4.238, 1.035], [0.0, 0.0, 5.176], [0.0, 1.413, 7.246], [1.998, 2.826, 7.246], [1.998, 4.238, 5.176], [0.0, 5.651, 1.035], [0.0, 7.064, 3.105], [1.998, 8.476, 3.105], [1.998, 9.889, 1.035], [0.0, 5.651, 5.176], [0.0, 7.064, 7.246], [1.998, 8.476, 7.246], [1.998, 9.889, 5.176], [3.996, 0.0, 1.035], [3.996, 1.413, 3.105], [5.994, 2.826, 3.105], [5.994, 4.238, 1.035], [3.996, 0.0, 5.176], [3.996, 1.413, 7.246], [5.994, 2.826, 7.246], [5.994, 4.238, 5.176], [3.996, 5.651, 1.035], [3.996, 7.064, 3.105], [5.994, 8.476, 3.105], [5.994, 9.889, 1.035], [3.996, 5.651, 5.176], [3.996, 7.064, 7.246], [5.994, 8.476, 7.246], [5.994, 9.889, 5.176]]}, "structure_after_relaxing": {"cell_A": [[7.992, 0.0, 0.0], [0.0, 11.302, 0.0], [0.0, 0.0, 8.291]], "symbols": ["Al", "As", "Al", "As", "Al", "As", "Al", "Sb", "Al", "As", "Al", "As", "Al", "As", "Al", "Sb", "Al", "As", "Al", "As", "Al", "As", "Al", "P", "Al", "Sb", "Al", "As", "Al", "As", "Al", "Sb"], "positions_A": [[-0.022, 0.028, 1.019], [-0.029, 1.442, 3.057], [2.0, 2.786, 2.993], [1.975, 4.203, 1.018], [0.001, 0.222, 5.191], [-0.03, 1.436, 7.303], [1.986, 2.761, 7.366], [1.986, 4.194, 5.194], [-0.015, 5.613, 1.03], [-0.026, 6.993, 3.067], [1.889, 8.487, 3.006], [1.982, 9.91, 1.012], [-0.134, 5.7, 5.187], [-0.021, 7.002, 7.296], [1.991, 8.4, 7.352], [1.982, 9.889, 5.199], [4.017, 0.006, 1.035], [4.026, 1.44, 3.057], [5.994, 2.902, 3.133], [6.012, 4.184, 1.022], [3.994, 0.196, 5.178], [4.027, 1.437, 7.302], [6.011, 2.88, 7.233], [6.02, 4.192, 5.202], [4.003, 5.531, 0.946], [4.01, 7.006, 3.08], [6.093, 8.518, 2.987], [6.008, 9.91, 1.012], [4.146, 5.625, 5.293], [4.017, 7.014, 7.308], [6.0, 8.429, 7.375], [6.007, 9.89, 5.2]]}}, "superlattice_before_relaxing": {"cell_A": [[7.992, 0.0, 0.0], [0.0, 11.302, 0.0], [0.0, 0.0, 32.126]], "symbols": ["Zn", "S", "Zn", "S", "Zn", "Se", "Zn", "Se", "Zn", "Se", "Zn", "Se", "Zn", "Se", "Zn", "Se", "Zn", "Se", "Zn", "S", "Zn", "Se", "Zn", "S", "Zn", "S", "Zn", "Se", "Zn", "Se", "Zn", "Se", "Zn", "S", "Zn", "S", "Zn", "Se", "Zn", "Se", "Zn", "Se", "Zn", "Se", "Zn", "Se", "Zn", "Se", "Zn", "Se", "Zn", "S", "Zn", "Se", "Zn", "S", "Zn", "S", "Zn", "Se", "Zn", "Se", "Zn", "Se", "Al", "As", "Al", "As", "Al", "As", "Al", "Sb", "Al", "As", "Al", "As", "Al", "As", "Al", "Sb", "Al", "As", "Al", "As", "Al", "As", "Al", "P", "Al", "Sb", "Al", "As", "Al", "As", "Al", "Sb", "Al", "As", "Al", "As", "Al", "As", "Al", "Sb", "Al", "As", "Al", "As", "Al", "As", "Al", "Sb", "Al", "As", "Al", "As", "Al", "As", "Al", "P", "Al", "Sb", "Al", "As", "Al", "As", "Al", "Sb"], "positions_A": [[7.983, 0.052, 1.042], [7.977, 1.482, 2.905], [1.932, 2.82, 2.856], [2.0, 4.255, 0.996], [7.989, 0.061, 4.784], [7.98, 1.475, 6.807], [2.004, 2.883, 6.868], [2.001, 4.253, 4.841], [7.989, 5.529, 0.98], [7.985, 7.032, 2.903], [2.069, 8.376, 2.913], [1.994, 9.901, 0.993], [7.926, 5.579, 4.853], [7.984, 7.022, 6.814], [1.992, 8.446, 6.799], [1.993, 9.901, 4.834], [4.006, 0.002, 0.977], [4.004, 1.486, 2.906], [6.051, 2.872, 2.908], [5.992, 4.251, 0.991], [3.994, 0.017, 4.853], [4.008, 1.479, 6.81], [5.988, 2.935, 6.805], [5.991, 4.244, 4.837], [4.0, 5.571, 1.035], [4.008, 7.015, 2.901], [5.929, 8.388, 2.906], [6.0, 9.902, 0.993], [4.061, 5.621, 4.789], [4.005, 7.021, 6.81], [6.0, 8.458, 6.807], [5.996, 9.901, 4.835], [7.983, 0.052, 8.814], [7.977, 1.482, 10.677], [1.932, 2.82, 10.628], [2.0, 4.255, 8.768], [7.989, 0.061, 12.556], [7.98, 1.475, 14.58], [2.004, 2.883, 14.641], [2.001, 4.253, 12.613], [7.989, 5.529, 8.752], [7.985, 7.032, 10.675], [2.069, 8.376, 10.685], [1.994, 9.901, 8.765], [7.926, 5.579, 12.625], [7.984, 7.022, 14.586], [1.992, 8.446, 14.571], [1.993, 9.901, 12.606], [4.006, 0.002, 8.749], [4.004, 1.486, 10.679], [6.051, 2.872, 10.68], [5.992, 4.251, 8.763], [3.994, 0.017, 12.625], [4.008, 1.479, 14.582], [5.988, 2.935, 14.577], [5.991, 4.244, 12.609], [4.0, 5.571, 8.808], [4.008, 7.015, 10.673], [5.929, 8.388, 10.678], [6.0, 9.902, 8.766], [4.061, 5.621, 12.561], [4.005, 7.021, 14.582], [6.0, 8.458, 14.58], [5.996, 9.901, 12.607], [7.97, 0.028, 16.563], [7.963, 1.442, 18.601], [2.0, 2.786, 18.537], [1.975, 4.203, 16.562], [0.001, 0.222, 20.735], [7.962, 1.436, 22.847], [1.986, 2.761, 22.91], [1.986, 4.194, 20.738], [7.977, 5.613, 16.574], [7.965, 6.993, 18.611], [1.889, 8.487, 18.55], [1.982, 9.91, 16.556], [7.857, 5.7, 20.731], [7.97, 7.002, 22.84], [1.991, 8.4, 22.896], [1.982, 9.889, 20.743], [4.017, 0.006, 16.579], [4.026, 1.44, 18.602], [5.994, 2.902, 18.677], [6.012, 4.184, 16.567], [3.994, 0.196, 20.723], [4.027, 1.437, 22.847], [6.011, 2.88, 22.778], [6.02, 4.192, 20.746], [4.003, 5.531, 16.491], [4.01, 7.006, 18.624], [6.093, 8.518, 18.531], [6.008, 9.91, 16.556], [4.146, 5.625, 20.837], [4.017, 7.014, 22.852], [6.0, 8.429, 22.919], [6.007, 9.89, 20.745], [7.97, 0.028, 24.854], [7.963, 1.442, 26.892], [2.0, 2.786, 26.828], [1.975, 4.203, 24.853], [0.001, 0.222, 29.026], [7.962, 1.436, 31.138], [1.986, 2.761, 31.201], [1.986, 4.194, 29.029], [7.977, 5.613, 24.865], [7.965, 6.993, 26.902], [1.889, 8.487, 26.841], [1.982, 9.91, 24.847], [7.857, 5.7, 29.022], [7.97, 7.002, 31.131], [1.991, 8.4, 31.187], [1.982, 9.889, 29.034], [4.017, 0.006, 24.87], [4.026, 1.44, 26.892], [5.994, 2.902, 26.968], [6.012, 4.184, 24.857], [3.994, 0.196, 29.013], [4.027, 1.437, 31.137], [6.011, 2.88, 31.068], [6.02, 4.192, 29.037], [4.003, 5.531, 24.781], [4.01, 7.006, 26.915], [6.093, 8.518, 26.822], [6.008, 9.91, 24.847], [4.146, 5.625, 29.128], [4.017, 7.014, 31.143], [6.0, 8.429, 31.21], [6.007, 9.89, 29.035]]}, "superlattice_after_relaxing": {"cell_A": [[7.992, 0.0, 0.0], [0.0, 11.302, 0.0], [0.0, 0.0, 32.126]], "symbols": ["Zn", "S", "Zn", "S", "Zn", "Se", "Zn", "Se", "Zn", "Se", "Zn", "Se", "Zn", "Se", "Zn", "Se", "Zn", "Se", "Zn", "S", "Zn", "Se", "Zn", "S", "Zn", "S", "Zn", "Se", "Zn", "Se", "Zn", "Se", "Zn", "S", "Zn", "S", "Zn", "Se", "Zn", "Se", "Zn", "Se", "Zn", "Se", "Zn", "Se", "Zn", "Se", "Zn", "Se", "Zn", "S", "Zn", "Se", "Zn", "S", "Zn", "S", "Zn", "Se", "Zn", "Se", "Zn", "Se", "Al", "As", "Al", "As", "Al", "As", "Al", "Sb", "Al", "As", "Al", "As", "Al", "As", "Al", "Sb", "Al", "As", "Al", "As", "Al", "As", "Al", "P", "Al", "Sb", "Al", "As", "Al", "As", "Al", "Sb", "Al", "As", "Al", "As", "Al", "As", "Al", "Sb", "Al", "As", "Al", "As", "Al", "As", "Al", "Sb", "Al", "As", "Al", "As", "Al", "As", "Al", "P", "Al", "Sb", "Al", "As", "Al", "As", "Al", "Sb"], "positions_A": [[7.971, 0.027, 0.932], [7.971, 1.367, 2.889], [1.924, 2.703, 2.851], [1.998, 4.183, 1.001], [7.982, -0.041, 4.776], [7.978, 1.373, 6.798], [2.001, 2.783, 6.848], [1.998, 4.15, 4.821], [7.982, 5.515, 0.834], [7.984, 6.921, 2.861], [2.068, 8.271, 2.897], [1.999, 9.82, 0.963], [7.922, 5.481, 4.824], [7.98, 6.914, 6.802], [1.987, 8.349, 6.791], [1.987, 9.799, 4.814], [4.014, 0.001, 0.809], [3.996, 1.366, 2.86], [6.042, 2.751, 2.871], [5.991, 4.176, 0.946], [3.988, -0.08, 4.829], [4.006, 1.375, 6.798], [5.987, 2.833, 6.785], [5.989, 4.135, 4.802], [4.006, 5.553, 0.959], [4.004, 6.909, 2.906], [5.923, 8.27, 2.906], [5.992, 9.829, 1.007], [4.061, 5.514, 4.788], [4.002, 6.92, 6.804], [6.0, 8.356, 6.796], [5.991, 9.8, 4.821], [7.978, -0.049, 8.806], [7.974, 1.382, 10.677], [1.929, 2.725, 10.619], [1.997, 4.15, 8.752], [7.986, -0.072, 12.533], [7.984, 1.368, 14.544], [1.99, 2.81, 14.635], [2.002, 4.16, 12.594], [7.985, 5.429, 8.754], [7.984, 6.921, 10.698], [2.069, 8.272, 10.69], [1.992, 9.8, 8.763], [7.927, 5.487, 12.673], [7.99, 7.011, 14.629], [1.996, 8.507, 14.698], [1.992, 9.794, 12.605], [4.003, -0.088, 8.755], [4.001, 1.385, 10.705], [6.047, 2.777, 10.685], [5.99, 4.144, 8.753], [3.991, -0.1, 12.651], [4.007, 1.372, 14.629], [6.006, 2.863, 14.612], [5.991, 4.149, 12.614], [4.0, 5.466, 8.796], [4.008, 6.911, 10.663], [5.928, 8.282, 10.67], [5.996, 9.8, 8.757], [4.062, 5.523, 12.554], [4.004, 7.012, 14.537], [6.003, 8.493, 14.67], [5.992, 9.795, 12.591], [7.979, 0.089, 16.634], [7.966, 1.555, 18.621], [2.005, 2.897, 18.539], [1.977, 4.262, 16.535], [0.005, 0.315, 20.748], [7.965, 1.536, 22.858], [1.988, 2.864, 22.924], [1.99, 4.294, 20.75], [7.986, 5.656, 16.655], [7.962, 7.09, 18.639], [1.889, 8.578, 18.577], [1.982, 9.996, 16.601], [7.86, 5.795, 20.752], [7.972, 7.101, 22.847], [1.994, 8.493, 22.915], [1.986, 9.98, 20.767], [4.015, 0.047, 16.695], [4.029, 1.55, 18.641], [5.996, 3.014, 18.71], [6.016, 4.248, 16.589], [3.996, 0.289, 20.745], [4.027, 1.539, 22.855], [6.012, 2.978, 22.799], [6.022, 4.294, 20.775], [4.004, 5.579, 16.511], [4.016, 7.101, 18.613], [6.095, 8.623, 18.53], [6.015, 9.991, 16.547], [4.148, 5.725, 20.84], [4.021, 7.108, 22.86], [6.003, 8.525, 22.929], [6.01, 9.984, 20.754], [7.974, 0.123, 24.861], [7.966, 1.526, 26.903], [2.0, 2.872, 26.844], [1.978, 4.301, 24.873], [0.006, 0.346, 29.062], [7.968, 1.546, 31.182], [1.996, 2.866, 31.231], [1.982, 4.286, 29.045], [7.979, 5.71, 24.862], [7.965, 7.104, 26.877], [1.891, 8.593, 26.855], [1.985, 10.006, 24.859], [7.856, 5.79, 28.967], [7.966, 7.021, 31.077], [1.994, 8.381, 31.117], [1.982, 9.993, 29.056], [4.018, 0.1, 24.862], [4.027, 1.53, 26.871], [5.997, 2.983, 26.976], [6.014, 4.281, 24.876], [3.993, 0.308, 28.991], [4.026, 1.553, 31.09], [6.007, 2.971, 31.069], [6.025, 4.279, 29.037], [4.007, 5.633, 24.797], [4.013, 7.109, 26.933], [6.093, 8.629, 26.84], [6.01, 10.008, 24.855], [4.149, 5.704, 29.133], [4.022, 7.026, 31.18], [5.999, 8.431, 31.16], [6.013, 10.002, 29.063]]}, "run_times": ["r²SCAN+rVV10 relaxation of a strained layer in VASP, 2 runs (32 atoms): 1,158 to 2,280 s each on 16 vCPUs (AMD EPYC).", "r²SCAN and HSE06 levels of a strained layer in VASP, 2 runs (32 atoms): 954 to 2,210 s each on 16 vCPUs (AMD EPYC).", "r²SCAN levels of a strained layer, without and with spin–orbit coupling, in VASP, 2 runs (32 atoms): 475 to 557 s each on 16 vCPUs (AMD EPYC).", "r²SCAN relaxation of the superlattice in VASP (128 atoms): 2,267 s on 60 vCPUs (AMD EPYC)."]}